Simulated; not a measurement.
{"formula": "C6H4Cl2CuN2", "space_group": "P2_1/c", "property": "orbital make-up of the electronic states", "method": {"name": "r²SCAN+rVV10, with Löwdin's projections of the states", "program": "our DFT code", "known_error": "In our tests on 61 crystals, our DFT code and VASP agreed within 0.05 eV on a centre and 1 point on a share nine times in ten, but another choice of orbitals often changes a share by 10 to 60% of itself, and typically moves a centre by 0.1 eV, or by 0.3 for an early metal's d and 0.7 for a metal's p."}, "notes": ["Our DFT code projects the states on free atoms' orbitals, made orthogonal by Löwdin's method, and our own script averages over energy, so counts and shares are approximate.", "A shell's centre is the mean energy of the middle 80% of its filled states, over all its element's atoms, and its marks are the means around their 10% and 90% points. Its count includes its share of the bonds, so a formally empty shell has one too.", "Energies are from the valence-band top, and states are counted down to −12 eV. A shell may have gaps between its marks, so its centre is a mean and needn't be a level. Weight in a distant band can pull a mark far out, and the centre too.", "The shares of the highest filled and the lowest empty state are means over any states that are degenerate with them. Those within 0.3 eV can differ, since a flatter band nearby can outweigh that state.", "The rest of the states lies in shells that aren't named, such as most elements' outer s, or in no orbital, as between the atoms. Most metals' empty p shells aren't projected on, so their neighbours' counts and shares take in part of that weight.", "The remaining notes are on the crystal's structure and ground state.", "r²SCAN binds monovalent Cu in halides too weakly against divalent Cu and the metal, by 0.3 to 0.5 eV for each Cu atom in our tests against measurement. So it makes the real CuCl, CuBr and CuI unstable, and halides with less Cu too stable.", "Without a U, the gap in r²SCAN+rVV10 of a compound with moments on an open d shell can be several times too narrow.", "r²SCAN+rVV10 can choose the wrong magnetic order, or give one to a crystal that really has none."], "caution": "Some of these results are doubtful; see the notes after them.", "structure": {"cell": {"a": 3.722, "b": 26.957, "c": 8.213, "beta": 108.43}, "sites": [["Cu", "4e", 0.1896, 0.0579, 0.0422], ["C", "4e", 0.2109, 0.6927, 0.8222], ["C", "4e", 0.2858, 0.1492, 0.2377], ["C", "4e", 0.2736, 0.6105, 0.9555], ["C", "4e", 0.3539, 0.6612, 0.968], ["C", "4e", 0.4212, 0.181, 0.376], ["C", "4e", 0.4268, 0.5814, 0.0993], ["N", "4e", 0.1001, 0.7185, 0.7046], ["N", "4e", 0.3588, 0.1004, 0.2505], ["H", "4e", 0.1149, 0.1627, 0.1131], ["H", "4e", 0.0982, 0.5942, 0.837], ["H", "4e", 0.3519, 0.22, 0.3622], ["H", "4e", 0.3775, 0.5418, 0.0959], ["Cl", "4e", 0.0482, 0.0018, 0.8166], ["Cl", "4e", 0.4614, 0.6045, 0.581]], "relaxed_in": "r²SCAN+rVV10", "starting_structure": "a measured one from the Crystallography Open Database"}, "values": {"filled_shells": {"Cu 3d": {"electrons_per_atom": 9.3, "centre_eV": -2.25, "lower_mark_eV": -4.1, "upper_mark_eV": -0.7}, "C 2p": {"electrons_per_atom": 2.6, "centre_eV": -5.25, "lower_mark_eV": -9.3, "upper_mark_eV": -1.9}, "N 2p": {"electrons_per_atom": 3.5, "centre_eV": -4.31, "lower_mark_eV": -8.6, "upper_mark_eV": -2.2}, "H 1s": {"electrons_per_atom": 0.7, "centre_eV": -6.37, "lower_mark_eV": -10.2, "upper_mark_eV": -3.9}, "Cl 3p": {"electrons_per_atom": 5.6, "centre_eV": -2.33, "lower_mark_eV": -4.4, "upper_mark_eV": -0.6}}, "shares_within_0.3_eV_of_the_valence_band_top_percent": {"Cl 3p": 51, "Cu 3d": 39, "N 2p": 5, "C 2p": 1, "the rest": 3}, "shares_within_0.3_eV_of_the_conduction_band_bottom_percent": {"Cu 3d": 54, "Cl 3p": 31, "N 2p": 7, "C 2p": 2, "H 1s": 1, "the rest": 5}, "shares_of_the_highest_filled_state_percent": {"Cl 3p": 52, "Cu 3d": 44, "N 2p": 2, "C 2p": 1, "the rest": 2}, "shares_of_the_lowest_empty_state_percent": {"Cu 3d": 57, "Cl 3p": 28, "N 2p": 6, "C 2p": 1, "H 1s": 1, "the rest": 6}, "other_spins_edge_below_the_valence_band_top_eV": 0.14, "other_spins_edge_above_the_conduction_band_bottom_eV": 1.15, "top_and_bottom_have_opposite_spins": false}, "ground_state": {"method": "r²SCAN+rVV10", "program": "our DFT code", "energy_above_hull_meV_per_atom": 283, "magnetic_order": "ferromagnetic", "kind_of_order_is_decided_in_this_method": false}, "notes_on_the_results": {"notes": ["What a shell has below the lowest energy that is counted, as in the 2s bands of N, O and F, is left out, so its count can be short. That limit may run through a band here, so the marks and centres of H 1s may depend on it.", "The remaining notes are on the crystal's structure and ground state.", "The magnetic order is undecided, since the lowest states are too close to rank with confidence.", "The gap depends on the order: in r²SCAN+rVV10 and on the same k-points, another state, with opposed spins and no net moment, has a gap that is 0.23 eV wider."]}, "run_times": {"this_property": ["Our DFT code, r²SCAN+rVV10 single point with density of states (60 atoms, 84 k-points, 315-point k-mesh for the density of states, spin-polarised): 17 min on 16 vCPUs (AMD EPYC)."]}}